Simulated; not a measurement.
{"formula": "K5LiBi2", "space_group": "P6_3/mmc", "property": "refractive index and optical absorption", "method": {"name": "r²SCAN+rVV10 by independent particles, moved to HSE06's gap, without excitons, local fields, phonons or spin–orbit coupling", "program": "dft", "known_error": "In our test on PbTe, whose gap spin–orbit coupling nearly closes, this method falsely made it a solar cell of 28% efficiency."}, "notes": ["If p, d or f levels of Bi form a band edge, spin–orbit coupling mixes them, which can brighten a weak or forbidden transition, though not one that parity forbids.", "The onsets share the error of HSE06's gap. In our tests on 56 compounds of Tl, Pb or Bi, HSE06 without spin–orbit coupling missed the measured gap by 0.5 eV on average, and was usually too wide.", "The remaining notes are on the crystal's structure and ground state.", "The ground state's two gaps alone don't show whether spin–orbit coupling has inverted the bands.", "Without spin–orbit coupling, the gap in r²SCAN+rVV10 of a compound of Pb, Bi or Po can be far wider than the real one, as it is in PbTe and Bi₂Te₃.", "With spin–orbit coupling a gap in r²SCAN+rVV10 is usually too narrow, unless the bands are inverted, so it needn't be nearer the real one than the gap without."], "caution": "Some of these results are doubtful; see the notes after them.", "values": {"refractive_index_at_long_wavelengths": 2.7, "electronic_permittivity": 7.28, "refractive_index_at_589_nm": 3.51, "refractive_index_at_589_nm_by_polarisation": {"across c": 3.11, "along c": 4.18}, "birefringence_at_long_wavelengths": 0.184, "birefringence_at_589_nm": 1.072, "abbe_number": null, "onset_of_direct_absorption_at_1_per_μm_eV": 0.83, "onset_above_band_gap_eV": 0.3, "onset_of_direct_absorption_at_10_per_μm_eV": 1.88, "direct_absorption_at_589_nm_per_μm": 23, "efficiency_of_an_ideal_solar_cell_0.5_μm_thick_by_direct_absorption_percent": 13.0}, "structure": {"cell": {"a": 6.117, "c": 20.677}, "sites": [["K", "2c", "1/3", "2/3", 0.25], ["K", "4e", 0, 0, 0.1349], ["K", "4f", "1/3", "2/3", 0.0517], ["Li", "2d", "1/3", "2/3", 0.75], ["Bi", "4f", "1/3", "2/3", 0.6218]], "relaxed_in": "r²SCAN+rVV10", "starting_structure": "a calculated one from the Alexandria database"}, "ground_state": {"method": "r²SCAN+rVV10", "program": "dft", "energy_above_hull_meV_per_atom": 23, "magnetic_order": "none"}, "notes_on_the_results": {"notes": ["Spin–orbit coupling takes much of HSE06's gap, so this spectrum, which lacks it, may be far from the real one.", "Every transition is moved up by 0.09 eV, which makes the least direct gap 0.56 eV, as in HSE06. The band gap in HSE06 is 0.53 eV, and without phonons nothing is absorbed between the two.", "The transition across r²SCAN+rVV10's least direct gap, at Γ, is forbidden or nearly so: its Kane energy 2|p|²/m is under 0.01 eV. The first transition at that point whose mean Kane energy is 1 eV or more lies 0.25 eV higher.", "The polarisations' onsets lie close together: their spread, from where one reaches 1 per μm to where all do, is 0.02 eV.", "Up to 8 eV, the mean ε₂, smoothed by 0.1 eV, has peaks of 9.3 at 2.4 eV, 9.1 at 3.2 eV, 5.4 at 4.3 eV and 1.8 at 7.2 eV.", "Light of 589 nm lies above the direct gap, so the index there is the real part of a complex one, which we haven't tested and which can change fast with the wavelength. The mean index doesn't rise from 656 nm to 486, where it is 3.24 and 2.77, so it has no Abbe number.", "Sunlight (AM1.5G) offers 65.7 mA/cm² above the band gap of 0.53 eV, of which a film 500 nm thick on a mirror, with no reflection at its front, absorbs 53.5. With only the radiative loss of a perfect absorber with that gap, a film's efficiency would be 13.0%.", "Spin–orbit coupling, which is left out, narrows the least direct gap by 0.49 eV, and may move the onsets by as much. A solar cell's efficiency could be far from this one.", "Spin–orbit coupling may invert these bands, which would make this spectrum's edge false."]}, "run_times": {"this_property": ["HSE06 single point with band energies (16 atoms, 50 k-points, bands at 4 k-points): 44 s on 32 vCPUs (Intel Xeon).", "r²SCAN+rVV10 single point with independent-particle optics (16 atoms, 72 k-points, 189 bands, k·p interpolation between the k-points): 69 s on 4 vCPUs (Intel Xeon).", "r²SCAN+rVV10 single point with independent-particle optics (16 atoms, 72 k-points, 1 k-point for the optics, 23 empty bands): 41 s on 4 vCPUs (Intel Xeon).", "Together these used 31 vCPU-minutes."]}}